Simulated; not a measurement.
{"material": "amorphous SiO₂/largely crystalline HfO₂ with an oxide layer of 75% In and 25% Ho", "family": "dipole layers between amorphous silica and largely crystalline hafnia", "design": {"dopant": "Ho", "codopant": "In", "share": 75}, "added_cations_1e14_per_cm2": {"Ho": 1.81, "In": 5.44}, "method": "Learned potentials made this structure. NEP89 quenched the two films, and PET-MAD relaxed them, and then, with every mass set to 25 u, melted the middle of the stack at 5000 K, held it at 3200 K for 4.5 ps, cooled it to 1400 K in 9 ps and then to 100 K, and relaxed it. r²SCAN in our DFT code at 500 eV (PAW, Γ point, dipole correction) then relaxed it for up to 12 steps, towards 0.12 eV/Å. Atoms tagged 0 stayed where the potentials put them, and those tagged 2 moved as one body. The undoped stacks' and crystalline oxides' values were calculated beforehand in our DFT code, with the same PAW files. A threshold shift is the vacuum step of a blank, which is the same stack with a layer of HfO₂, less this stack's. The learned potential is poor for open 4f shells, so it melted Y in place of Ho, and only the DFT relaxation tells the two apart. There Ho is trivalent, with its 4f electrons held in the core, so their levels are left out of the gap.", "check_against_measurements": "This method missed its check: for six elements, differences between mean shifts were 0.32 V off, where 0.25 was allowed and predicting no change gives 0.44. That supports a large change's direction, and not its size. The other quantities are unchecked. No measured shift was compared for Ho. No measured shift was compared for In.", "limits": "There is no silicon channel, gate metal or fixed charge, and the layer was put at the interface by hand. The potentials have no explicit long-range electrostatics. PET-MAD's energies favour large dipoles more than r²SCAN's do, so it probably exaggerates differences between layers. The slab's free faces can set its gap. The melt's height is fixed by an assumed volume for each oxide, which the added thickness mostly repeats.", "note": "This is one small glass. Its step scatters from glass to glass by 0.6 to 1.2 V, depending on the layer, so only the mean of many is a prediction. A state's shares are as our DFT code divides it among the atoms, and another division would give other shares.", "caution": "Some of these results are doubtful; see the notes after them.", "zero_of_the_shifts": "The blank only adds HfO₂ to HfO₂, which should shift nothing, yet its vacuum step lies 0.26 ± 0.05 V from that of the stack with no layer, for an unknown cause. So the zero of these shifts is unsure by about that much, and those from the blank were mostly more negative than the measured ones. This layer's mean shift is negative from the blank and positive from the stack with no layer, so the calculation doesn't show which way it moves a threshold.", "threshold_shift_of_all_cells_V": {"mean": -0.193, "standard_error": 0.067, "cells": 126, "mean_from_the_stack_with_no_layer": 0.059}, "r2SCAN": {"vacuum_step_hafnia_less_silica_eV": -1.243, "slab_gap_eV": 3.046, "highest_filled_state_shares": {"O": 0.96, "Si": 0.0, "Hf": 0.04, "In": 0.01, "Ho": 0.0}, "lowest_empty_state_shares": {"O": 0.55, "Si": 0.04, "Hf": 0.03, "In": 0.37, "Ho": 0.01}, "threshold_shift_V": 0.509, "largest_force_left_eV_per_angstrom": 0.379, "dopants": {"Ho": {"effective_coordination_number": 4.28, "oxygen_bond_angstrom": 2.181, "share_of_its_oxygens_on_Si": 0.8, "share_of_its_oxygens_on_Hf": 0.4}, "In": {"effective_coordination_number": 4.73, "oxygen_bond_angstrom": 2.118, "share_of_its_oxygens_on_Si": 0.57, "share_of_its_oxygens_on_Hf": 0.48}}, "Si_O_Si_bridges": 38, "oxygens_on_one_Si": 20, "O_O_bonds": 0}, "structure_from_the_learned_potentials": {"cell_angstrom": [10.5, 10.5, 29.0], "elements": "O O Si O O O O O O O Si O O O Si Si O O Si Si O O Si Si O O Si O Si Si O Si Si Si Si Si O Si Si O Si O Si O O O O O Si O O O O O O Si O O O O O O O Si O O Si O O O O O O Hf Hf Hf O O O Hf O O O O O Hf O O O Hf Hf Hf O O O Hf O O O O O Hf O O O O O O O Hf O O O O Hf O Hf O O Hf Hf O O O Hf O O O O O Hf O Hf Hf Hf Hf O Hf O O O Hf O Hf In In O O O O O In O Ho O In O O O In In O Ho O", "tags": "10100010110100101111011010000011100011111111101011110000100000100001011122112221211122111112122221211212212122121111121221112222222111121112222111111111111111111111", "positions_angstrom": [[8.497, 8.792, 9.991], [10.096, 2.97, 6.042], [0.809, 9.792, 11.102], [10.276, 7.886, 8.165], [8.275, 9.634, 7.522], [0.673, 5.413, 7.284], [8.438, 5.368, 10.12], [6.567, 9.819, 5.377], [1.301, 6.337, 9.702], [2.094, 9.811, 12.036], [7.968, 6.648, 6.391], [6.343, 10.415, 14.787], [10.433, 0.871, 7.587], [6.603, 4.826, 8.383], [7.146, 9.36, 15.816], [10.237, 1.318, 6.032], [0.918, 7.855, 15.493], [8.179, 4.182, 13.306], [8.512, 2.774, 12.523], [1.624, 5.101, 10.678], [8.426, 7.992, 5.535], [3.618, 1.879, 11.13], [3.583, 1.913, 12.759], [3.906, 7.888, 7.941], [4.42, 7.389, 11.792], [9.047, 0.356, 5.408], [1.273, 0.52, 8.418], [5.052, 3.951, 6.562], [8.095, 9.594, 5.909], [8.754, 8.41, 8.474], [5.978, 4.642, 10.937], [5.244, 8.152, 10.595], [3.183, 2.569, 9.737], [2.573, 0.771, 5.878], [4.541, 2.48, 7.012], [5.128, 10.182, 6.042], [0.083, 8.304, 11.52], [0.656, 2.424, 14.06], [9.092, 9.117, 11.452], [8.056, 9.1, 12.619], [6.811, 5.498, 9.877], [5.75, 9.598, 11.01], [2.486, 7.998, 15.669], [2.835, 4.136, 10.133], [2.215, 5.748, 12.059], [2.347, 10.496, 7.314], [4.492, 3.154, 13.277], [4.578, 6.407, 7.792], [9.354, 4.036, 10.021], [0.266, 4.254, 10.821], [6.34, 7.061, 10.077], [8.642, 2.872, 10.908], [7.896, 7.128, 7.96], [5.435, 1.147, 6.724], [3.135, 2.264, 6.216], [9.962, 4.317, 7.004], [7.184, 1.912, 12.943], [4.354, 2.448, 8.619], [2.32, 7.533, 7.702], [6.473, 6.124, 6.034], [8.878, 5.3, 6.281], [1.109, 0.936, 5.197], [4.107, 8.405, 9.443], [0.96, 6.769, 8.178], [9.624, 3.639, 8.451], [4.681, 8.892, 6.928], [5.628, 5.337, 7.185], [1.832, 1.866, 9.161], [3.78, 10.468, 5.118], [9.909, 0.083, 11.352], [2.038, 2.216, 13.239], [1.149, 9.878, 9.531], [5.753, 5.497, 21.871], [7.008, 1.995, 23.452], [8.156, 3.63, 17.869], [5.775, 1.928, 19.746], [8.476, 5.499, 22.058], [5.754, 1.996, 21.87], [5.716, 0.246, 23.827], [3.277, 7.024, 18.598], [5.714, 7.252, 23.827], [3.258, 8.076, 14.212], [1.785, 5.758, 18.985], [9.949, 1.9, 17.98], [0.461, 3.748, 23.819], [9.592, 7.248, 22.345], [10.088, 4.592, 17.45], [7.019, 10.483, 19.902], [1.726, 0.281, 19.683], [0.914, 3.149, 16.827], [8.453, 0.342, 18.583], [7.01, 8.994, 23.452], [4.54, 0.266, 20.26], [3.228, 1.998, 22.067], [5.756, 8.992, 21.869], [9.59, 3.747, 22.344], [0.462, 0.247, 23.82], [6.933, 7.344, 19.457], [8.478, 8.996, 22.059], [4.45, 7.164, 20.277], [2.648, 3.855, 16.418], [4.34, 7.25, 22.357], [2.757, 9.629, 16.187], [8.157, 7.246, 23.875], [2.902, 3.748, 23.879], [4.857, 5.729, 18.082], [5.714, 3.75, 23.828], [8.18, 5.137, 19.238], [8.155, 3.748, 23.871], [1.753, 8.996, 23.452], [9.944, 9.528, 17.988], [0.46, 7.247, 23.82], [9.966, 7.328, 20.154], [10.1, 3.681, 20.25], [6.196, 5.519, 19.701], [1.95, 2.79, 18.576], [0.591, 1.943, 19.754], [0.504, 5.492, 21.863], [0.394, 3.899, 14.784], [1.754, 5.495, 23.451], [7.009, 5.498, 23.452], [1.948, 8.505, 18.581], [9.758, 0.276, 20.238], [7.755, 2.141, 19.154], [9.591, 0.248, 22.346], [3.226, 9.0, 22.067], [2.902, 0.248, 23.882], [3.226, 5.499, 22.065], [0.501, 1.995, 21.865], [8.157, 0.246, 23.874], [4.342, 0.248, 22.358], [5.687, 5.539, 14.128], [10.379, 5.485, 19.464], [5.824, 8.886, 19.778], [0.451, 9.084, 19.698], [4.342, 3.75, 22.355], [4.56, 8.815, 18.246], [5.679, 6.086, 16.006], [4.632, 3.677, 20.208], [0.503, 8.993, 21.865], [8.474, 1.997, 22.058], [1.755, 1.997, 23.451], [2.9, 7.248, 23.88], [4.083, 3.658, 17.771], [9.004, 4.754, 15.134], [4.403, 9.762, 14.902], [6.205, 3.737, 18.447], [7.161, 10.094, 17.262], [5.189, 4.008, 16.125], [4.525, 1.681, 18.055], [7.596, 5.67, 16.322], [2.437, 7.818, 12.302], [9.873, 2.12, 13.142], [4.56, 5.2, 12.328], [8.649, 9.149, 15.346], [6.284, 3.322, 14.481], [6.033, 8.139, 15.767], [3.365, 6.933, 16.495], [4.294, 0.556, 13.288], [6.506, 10.484, 12.635], [3.328, 10.448, 18.455], [7.942, 3.041, 15.919], [0.042, 9.762, 15.928], [0.71, 1.487, 15.421]]}, "structure_after_r2SCAN": {"cell_angstrom": [10.5, 10.5, 29.0], "elements": "O O Si O O O O O O O Si O O O Si Si O O Si Si O O Si Si O O Si O Si Si O Si Si Si Si Si O Si Si O Si O Si O O O O O Si O O O O O O Si O O O O O O O Si O O Si O O O O O O Hf Hf Hf O O O Hf O O O O O Hf O O O Hf Hf Hf O O O Hf O O O O O Hf O O O O O O O Hf O O O O Hf O Hf O O Hf Hf O O O Hf O O O O O Hf O Hf Hf Hf Hf O Hf O O O Hf O Hf In In O O O O O In O Ho O In O O O In In O Ho O", "tags": "10100010110100101111011010000011100011111111101011110000100000100001011122112221211122111112122221211212212122121111121221112222222111121112222111111111111111111111", "positions_angstrom": [[8.519, 8.81, 9.991], [10.096, 2.97, 6.042], [0.966, 9.708, 11.043], [10.276, 7.886, 8.165], [8.275, 9.634, 7.522], [0.673, 5.413, 7.284], [8.419, 5.304, 10.153], [6.567, 9.819, 5.377], [1.33, 6.269, 9.688], [2.235, 9.649, 12.002], [7.968, 6.648, 6.391], [6.248, 9.654, 14.609], [10.433, 0.871, 7.587], [6.603, 4.826, 8.383], [7.108, 8.61, 15.592], [10.237, 1.318, 6.032], [0.91, 7.492, 15.556], [8.208, 3.936, 13.466], [8.488, 2.618, 12.539], [1.626, 5.023, 10.667], [8.426, 7.992, 5.535], [3.516, 1.685, 11.106], [3.484, 1.716, 12.75], [3.906, 7.888, 7.941], [4.393, 7.249, 11.789], [9.047, 0.356, 5.408], [1.273, 0.52, 8.418], [5.052, 3.951, 6.562], [8.095, 9.594, 5.909], [8.754, 8.41, 8.474], [5.97, 4.556, 10.963], [5.21, 8.03, 10.603], [3.177, 2.494, 9.746], [2.573, 0.771, 5.878], [4.541, 2.48, 7.012], [5.128, 10.182, 6.042], [0.15, 8.276, 11.474], [0.541, 1.872, 14.104], [9.215, 9.182, 11.396], [8.257, 9.277, 12.624], [6.795, 5.426, 9.907], [5.742, 9.459, 11.022], [2.481, 7.56, 15.771], [2.866, 4.053, 10.192], [2.182, 5.616, 12.08], [2.347, 10.496, 7.314], [4.332, 3.017, 13.184], [4.578, 6.407, 7.792], [9.344, 3.982, 10.034], [0.268, 4.182, 10.805], [6.334, 6.984, 10.079], [8.635, 2.818, 10.932], [7.896, 7.128, 7.96], [5.435, 1.147, 6.724], [3.135, 2.264, 6.216], [9.962, 4.317, 7.004], [7.109, 1.771, 12.878], [4.354, 2.448, 8.619], [2.32, 7.533, 7.702], [6.473, 6.124, 6.034], [8.878, 5.3, 6.281], [1.109, 0.936, 5.197], [4.092, 8.351, 9.456], [0.96, 6.769, 8.178], [9.624, 3.639, 8.451], [4.681, 8.892, 6.928], [5.628, 5.337, 7.185], [1.805, 1.883, 9.13], [3.78, 10.468, 5.118], [10.107, 0.083, 11.216], [1.935, 1.791, 13.278], [1.299, 9.821, 9.48], [5.698, 4.527, 21.962], [6.952, 1.025, 23.543], [8.108, 2.662, 17.983], [5.685, 0.995, 19.803], [8.421, 4.529, 22.148], [5.698, 1.025, 21.961], [5.66, -0.724, 23.918], [3.156, 6.115, 18.637], [5.659, 6.282, 23.917], [3.213, 7.786, 14.288], [1.654, 4.87, 18.99], [9.875, 1.003, 18.008], [0.406, 2.777, 23.91], [9.537, 6.277, 22.436], [9.999, 3.736, 17.554], [6.853, 9.406, 19.589], [1.636, -0.613, 19.751], [0.811, 2.205, 16.894], [8.429, -0.564, 18.601], [6.955, 8.024, 23.543], [4.473, -0.662, 20.35], [3.173, 1.028, 22.157], [5.701, 8.022, 21.96], [9.535, 2.777, 22.435], [0.406, -0.724, 23.91], [6.78, 6.326, 19.498], [8.422, 8.026, 22.149], [4.3, 6.161, 20.356], [2.661, 2.296, 16.33], [4.285, 6.28, 22.448], [2.882, 9.107, 16.392], [8.102, 6.275, 23.966], [2.847, 2.777, 23.97], [4.691, 4.796, 18.101], [5.659, 2.779, 23.918], [8.05, 4.151, 19.328], [8.1, 2.777, 23.962], [1.697, 8.026, 23.543], [9.879, 8.58, 18.031], [0.405, 6.277, 23.91], [9.89, 6.385, 20.237], [9.956, 2.73, 20.339], [6.055, 4.502, 19.745], [1.758, 2.046, 18.711], [0.52, 1.04, 19.852], [0.448, 4.521, 21.954], [0.36, 3.243, 15.028], [1.699, 4.525, 23.542], [6.954, 4.527, 23.543], [1.891, 7.635, 18.684], [9.662, -0.666, 20.305], [7.678, 1.19, 19.31], [9.536, -0.722, 22.437], [3.17, 8.03, 22.157], [2.846, -0.722, 23.972], [3.171, 4.529, 22.156], [0.445, 1.025, 21.955], [8.102, -0.724, 23.965], [4.286, -0.722, 22.448], [5.571, 5.217, 14.201], [10.286, 4.543, 19.565], [5.683, 7.846, 19.892], [0.354, 8.15, 19.749], [4.287, 2.779, 22.446], [4.461, 7.855, 18.37], [5.584, 5.594, 16.131], [4.681, 2.753, 20.313], [0.447, 8.022, 21.955], [8.418, 1.026, 22.149], [1.699, 1.026, 23.542], [2.845, 6.277, 23.97], [4.115, 2.732, 17.588], [8.998, 4.24, 15.422], [4.229, 9.566, 14.892], [6.119, 2.767, 18.384], [7.704, 9.656, 16.752], [5.079, 3.402, 16.019], [4.49, 0.767, 18.097], [7.466, 5.207, 16.371], [2.414, 7.649, 12.361], [9.791, 1.843, 13.105], [4.522, 5.058, 12.342], [8.459, 7.979, 15.018], [6.244, 3.084, 14.375], [5.906, 7.606, 16.02], [3.245, 6.317, 16.487], [4.316, 0.446, 13.373], [6.477, 10.326, 12.629], [3.261, 9.551, 18.538], [7.861, 2.512, 15.98], [-0.47, 9.052, 15.887], [0.436, 0.721, 15.296]]}, "notes_on_the_results": {"known_limit": "Where our DFT code holds a lanthanide's 4f shell in the core, it uses pslibrary's PAW files with an added f projector. That projector was set by agreement with VASP, so a repeat in VASP isn't wholly independent. "}, "run_times": ["melt and quench of 2 cells with the learned potential PET-MAD, 64 runs (164 atoms): 1,989 to 6,169 s each on 4 vCPUs (AMD EPYC, Intel Xeon).", "r²SCAN relaxation in our DFT code, 128 runs (164 atoms): 141 to 1,187 s each on 16 vCPUs (AMD EPYC, Intel Xeon).", "HSE06 single point in our DFT code, 4 runs (164 atoms): 423 to 1,317 s each on 16 vCPUs (AMD EPYC, Intel Xeon)."]}